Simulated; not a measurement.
{"formula": "BiNbO4", "space_group": "Cmc2_1", "property": "point defect", "of": {"defect": "Bi vacancy"}, "method": {"name": "r²SCAN supercell at one k-point, searched from several starting structures in PBEsol, corrected for its size, and set against HSE06's band edges", "program": "VASP 6.6.1, with our DFT code for the band edges and the permittivity, and pydefect 0.10.1 for the correction", "known_error": "This sort of defect wasn't checked systematically, but donors' levels deeper than 0.1 eV were 0.4 eV from measured ones on average, and anion vacancies' 0.6 eV; formation energies were 0.5 eV off for Schottky and Frenkel pairs, nearly all in halides, and a like calculation of neutral oxygen vacancies was 0.8 eV off."}, "notes": ["Charges from +1 to −3 were calculated, in a supercell of 48 atoms whose images lie 9.6 Å apart. There, at one mean-value k-point, away from Γ, VASP relaxed 38 defect structures with PBEsol, and then, with r²SCAN, the best at each charge that the defect held. A relaxation stops, often at its first step in the second functional, once it is predicted to gain under 4 meV more in the first or 8 meV in the second, and that gain is counted. One that runs out of steps may have up to 50 meV left. The size correction (after Kumagai and Oba) uses a static permittivity taken as 37 to over 200 by axis. In our DFT code's perturbation theory with r²SCAN a polar vibration is imaginary, at 118i cm⁻¹, so the crystal has no static permittivity of its own, and that vibration is taken as real and very soft.", "The band edges are HSE06's, by our DFT code, 3.6 eV apart. Aligned by the mean electrostatic potential, HSE06's valence-band top lies 0.60 eV below r²SCAN's, and its conduction-band bottom 0.30 eV above r²SCAN's, whose gap is 2.73 eV with the supercell's settings. These values leave out spin–orbit coupling, which narrows the ground state's gap by 0.15 eV. Unless it is said below, a deep level stays put while those edges move, so its depth changes by that edge's shift.", "Each charge's spin was chosen at a k-point that splits degenerate levels, and in PBEsol unless another came close there, so a higher one may be the true one. Only the nearest neighbours are listed, so longer bonds may be left out.", "The remaining notes are on the crystal's structure and ground state.", "With spin–orbit coupling a gap in r²SCAN is usually too narrow, so it needn't be nearer the real one than the gap without."], "caution": "Some of these results are doubtful; see the notes after them.", "structure": {"cell": {"a": 3.915, "b": 15.102, "c": 5.645}, "sites": [["Bi", "4a", 0, 0.1923, 0], ["Nb", "4a", 0, 0.4178, 0.0448], ["O", "4a", 0, 0.0933, 0.5827], ["O", "4a", 0, 0.3008, 0.2763], ["O", "4a", 0, 0.3242, 0.8064], ["O", "4a", 0, 0.4804, 0.3631]], "relaxed_in": "r²SCAN", "starting_structure": "a calculated one from the Open Quantum Materials Database"}, "values": {"stable_charges": null, "transition_levels": null, "formation_energy_with_fermi_level_at_valence_band_top_eV": null, "formation_energy_with_fermi_level_in_mid_gap_eV": null}, "ground_state": {"method": "r²SCAN", "program": "our DFT code", "energy_above_hull_meV_per_atom": 25, "magnetic_order": "none"}, "notes_on_the_results": {"notes": ["By its imaginary polar vibration the perfect crystal would distort at 0 K, and these numbers are for the undistorted form.", "The defect's levels aren't settled, since at a charge of +1, 0 and −1 the whole cell rearranged. Started from the same rearrangement, the perfect supercell falls by 0.13 eV in PBEsol, so at the search's rough settings the crystal itself isn't stable.", "The study goes on without counting those runs of the defect, so none of the numbers below is settled. As the Fermi level rises through the gap, the defect's charge goes from +1 to 0, then −3. (+1/0) lies 0.95 eV above the valence-band top and 2.68 eV below the conduction-band bottom. (0/−3) lies 0.98 eV above the valence-band top and 2.64 eV below the conduction-band bottom. It takes more than one electron at once (negative U), and there the charge −1 lies 0.58 eV higher and −2 lies 0.56 eV higher with its hole self-trapped (and its self-interaction taken out).", "At a charge of −3, its 6 nearest O (at first 2.26 to 2.62 Å away) move by 0.1 to 0.4 Å outwards. At a charge of 0, with one unpaired electron and 84% of the atoms' spin on two O, one O atom nearby moves 1.5 Å towards the site, and then has 1 O at 1.34 Å. At a charge of +1, with two unpaired electrons and 89% of the atoms' spin on two O, one O atom nearby moves 1.1 Å towards the site, and then has 1 O at 1.23 Å, while one other O atom moves 0.8 Å towards the site.", "Formation energy, not settled: 1.90 eV with the Fermi level in mid-gap (3.43 eV at the valence-band top and −3.54 eV at the conduction-band bottom), under the conditions of growth that favour the defect most, with a chemical potential, counted from the element at 0 K, of −1.91 eV for Bi, in equilibrium with O₂ gas at 1000 K and 1 bar and solid Nb₂O₅ from the Materials Project. Under the conditions that favour it least, it costs 1.91 eV more. Where the energy is below zero, the defect would form until it had moved the Fermi level.", "At a charge of +1 the defect can capture an electron from the conduction-band bottom, which frees 2.68 eV. Its luminescence isn't settled, since its levels aren't, so these numbers are only for information. The atoms then move, by 10.6 amu^½ Å in mass-weighted distance, and give 1.76 eV to phonons, so the emission peaks at 0.91 eV. Of that relaxation, 0.33 eV is the correction for the cell's size, mostly for the ions' polarisation beyond it. The motion and its forces are only those within the cell. By the forces that set off that motion, the phonons' mean energy is 71 meV, and so the Huang–Rhys factor is 25. That makes the band 0.83 eV wide at half its height in the cold, and 0.89 eV at 300 K. The two states' parabolas cross 0.12 eV up, which is the classical barrier to capture without light. Any error in HSE06's gap passes into these energies.", "At a charge of +1, 0, −1 and −3 at least one starting structure didn't settle, or rearranged the whole cell, and is left out. At a charge of −1 or above, the vacancy's holes can bond the anions around it in many ways. So further starting structures brought those anions together, or moved one towards the empty site. The most promising new structures, if any, were also relaxed in r²SCAN, and count where it finds them clearly lower. A still lower one isn't ruled out.", "These further numbers aren't settled. States at a charge of +1, 0 and −1 aren't counted, since the whole cell rearranged. If they are counted, then by r²SCAN's own states, at +1, 0, −1 and −3, without the trapped one, (+1/0) lies 0.55 eV above the valence-band top, (0/−3) lies 1.20 eV above the valence-band top and the uncounted state at a charge of −1 misses being stable by 0.67 eV. A rearranged cell's energy may include the 0.13 eV that the perfect supercell gains too.", "The remaining notes are on the crystal's structure and ground state.", "The crystal lies 25 meV per atom above another structure of this formula, a measured one (COD 1532718) in space group Pnna.", "Without spin–orbit coupling, a wide gap in r²SCAN of an oxide of Bi is typically within about 10% of the measured edge of absorption."]}, "run_times": {"this_property": ["Our DFT code, r²SCAN single point (12 atoms, 48 k-points): 7 s on 4 vCPUs (AMD EPYC).", "Our DFT code, HSE06 single point with band energies (12 atoms, 48 k-points, bands at 4 k-points): 53 s on 16 vCPUs (AMD EPYC).", "Our DFT code, r²SCAN single point with band energies (12 atoms, 135 k-points, bands at 4 k-points): 13 s on 4 vCPUs (AMD EPYC).", "Our DFT code, r²SCAN DFPT Γ-point phonons, permittivity and Born charges with their ground state (12 atoms, 48 k-points, further k-points of its own for the field's response): 29 s on 16 vCPUs (AMD EPYC).", "pydefect, finite-size charge corrections, 52 runs: 2 to 5 s each on 4 vCPUs (AMD EPYC), summing to 2.4 min.", "Its runs, timed or not, include those on the perfect crystal, and any on an element, but not those behind its hull of competing phases."]}}